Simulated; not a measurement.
{"formula": "Y6RuGa2", "space_group": "P-62m", "property": "electric field gradients and quadrupole couplings", "method": {"name": "r²SCAN", "program": "dft", "known_error": "In our tests on 74 crystals, 83 quadrupole couplings of various elements lay typically 10% from the measured ones, and within 25% four times in five, though small ones can be far off."}, "notes": ["The gradients are for atoms at rest. Vzz is the tensor's principal value of largest size. A coupling is the size of eQVzz/h, for the isotope's tabulated quadrupole moment Q (Stone, IAEA, INDC(NDS)-0833, 2021). A site's number counts its element's sites in the structure's order."], "caution": "Some of these results are doubtful; see the notes after them.", "values": {"sites": {"Y1": {"Vzz_1e21_V_per_m2": 3.32, "asymmetry": 0.49}, "Y2": {"Vzz_1e21_V_per_m2": -1.2, "asymmetry": 0.41}, "Ru": {"Vzz_1e21_V_per_m2": 4.52, "asymmetry": 0.0, "isotope": "101Ru", "quadrupole_coupling_size_MHz": 50.3, "highest_NQR_line_MHz": 15.1}, "Ga": {"Vzz_1e21_V_per_m2": 2.03, "asymmetry": 0.0, "Vzz_axis": "along c", "isotope": "69Ga", "quadrupole_coupling_size_MHz": 8.41, "highest_NQR_line_MHz": 4.21}}}, "structure": {"cell": {"a": 7.819, "c": 4.365}, "sites": [["Y", "3f", 0.4127, 0, 0], ["Y", "3g", 0.7512, 0, 0.5], ["Ru", "1a", 0, 0, 0], ["Ga", "2d", "1/3", "2/3", 0.5]], "relaxed_in": "r²SCAN", "starting_structure": "a calculated one from the Alexandria database"}, "ground_state": {"method": "r²SCAN", "program": "dft", "energy_above_hull_meV_per_atom": 51, "magnetic_order": "none"}, "notes_on_the_results": {"notes": ["By Löwdin's projections, Ga's p orbital along the axis of Vzz holds 0.92 electrons, and the two across it 0.93 each on average. These counts move charge from anions to cations, so they compare only between sites with like neighbours, and to about 0.03 electron. In our tests an imbalance of under 0.2 electron followed the gradient poorly.", "At Y1, Y2 and Ru, a coarser mesh of k-points may change the gradient by up to a quarter, or by 0.04 × 10²¹ V/m² where it is small."]}, "run_times": {"this_property": ["r²SCAN single point with electric field gradients (9 atoms, 2,299 k-points): 23 s on 16 vCPUs (AMD EPYC).", "r²SCAN single point with electric field gradients (9 atoms, 960 k-points): 34 s on 4 vCPUs (AMD EPYC).", "r²SCAN single point (9 atoms, 539 k-points): 31 s on 4 vCPUs (AMD EPYC).", "Together these used 10 vCPU-minutes."]}}